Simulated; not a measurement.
{"subject": "A step of wet etching: the Si–H bond of SiH(SiH₃)F–H, attacked in water by water, with 3 further water molecules", "context": "The cluster is a free molecule that stands for one site of silicon, with no lattice to hold it. The etchant is met in rinses and every aqueous bath. Clusters and etchants are crossed systematically, so this needn't be a workable etch, and one step's rate isn't a film's etch rate.", "cluster_smiles": "F[SiH:1]([SiH3])[H:2]", "etchant_smiles": "[OH2:3]", "numbered_atoms": "1 is the centre, 2 leaves it, and 3 or an atom like it attacks. Protons on N, O, S and halogens are free to move, so the names are of the starting forms.", "total_charge": 0, "method": {"search": "A learned potential (OrbMol-v2), with a correction for the solvent that we fitted to DFT, searched at random for the complexes, intermediates and saddles, with protons passing directly or by way of the other molecules. It kept only paths on which the named etchant breaks the named bond, though a water may bind the centre too, and which leave the cluster's other bonds whole. So an attack by another of the molecules, on another bond or on a capping group may be faster. Most of that search ran on a quicker network that we taught to copy the potential, which then refined the lowest. All structures are closed shells, so no path by way of radicals, or of the solid's own electrons and holes, was searched.", "structures_and_vibrations": "B3LYP-D4 in PySCF, in a C-PCM continuum of water with SMD's radii (but at least 2 Å for metals), then converged the lowest candidates, followed each saddle downhill to both its ends by relaxations in short steps, and gave the vibrations, by differences of its forces. Its basis is def2-SVP on H to F, and def2-TZVP on heavier atoms without the main groups' f functions, with diffuse functions on N, chalcogens and halogens. Every structure, vibration and energy here is from DFT or beyond. ", "energies": "Final energies are single points by PySCF, in the def2-TZVPD basis with density fitting, in SMD's continuum of water at 25 °C, with SMD18's radii for Br and I and at least 2 Å for each metal. Elements past Kr have def2's scalar-relativistic core potentials, and there is no other relativity, no spin–orbit coupling and no counterpoise correction. The second continuum is C-PCM, with 1.2 times the van der Waals radii (1.32 Å for H, and at least 2.4 Å for metals) and no surface tensions. The values in a vacuum are on the same structures. There most ions with two or more negative charges don't bind their last electrons, which only the basis holds in. CCSD(T) is a composite estimate of its basis limit in a vacuum, with ωB97M-V's solvation energy added: Hartree–Fock in quadruple zeta, MP2's correlation extrapolated from triple and quadruple zeta (both by PySCF), and Psi4's DLPNO-CCSD(T) less its local MP2 in triple zeta, with its normal cut-offs, but for a tight one on pairs and looser ones on triples. The bases are jun-cc-pV(n+d)Z for H, B to F and Al to Cl, cc-pwCVnZ for the d block, and aug-cc-pwCVnZ less its highest diffuse shell for the heavier p block, with core potentials from Cu on. The d block's outer cores and the heavier p block's d shells are correlated, and other cores are frozen. On 14 small reactions of ours, the local approximation was 0.014 eV (0.6% of their mean size) from canonical CCSD(T) on average, and at most 0.04 eV (3%), and bound every complex a little too weakly.", "charges_and_bond_orders": "Charges, Wiberg's bond orders (both in intrinsic atomic orbitals) and frontier levels are ωB97M-V's in SMD. Atoms are numbered by their lines in that point's own structure, and angles are in degrees.", "free_energies": "A free energy adds to each method's energy the zero-point and thermal terms of a rigid rotor and harmonic oscillator, with Grimme's free-rotor entropy for soft modes, at 1 mol/L. Each state is the lowest arrangement that was found for it, with no symmetry number or entropy of conformers, so values are for one bond. Changes of conformer and of hydrogen bonds, the moves of protons away from an intermediate's centre or within the reactants' and products' complexes, and a metal's uptake of water are all taken to be fast.", "barriers_and_rates": "The barrier is the largest rise in free energy along the path, from the separate reactants, their complex, or any intermediate that is reached before that rise's top. B3LYP-D4, with estimated thermal terms, judges which minima off the path are so reached. But where such a minimum seemed deep enough to raise the barrier, and its way in lay within about 30 kJ/mol of that top, ωB97M-V at 25 °C settles it for all methods. Every method's barrier is along the path that is lowest by ωB97M-V, which needn't be its own lowest. Rates are Eyring's, with no tunnelling or recrossing. The continuum is that of pure water at 25 °C at every temperature, which is a rough stand-in for a hot or concentrated bath, and its own entropy is counted in the energy. Bringing molecules together costs a gas's entropy here, so a barrier from the separate reactants probably grows too fast with temperature, by roughly 15 kJ/mol in 100 K, and these rates give no reliable activation energy."}, "known_errors": "These calculations missed their check against measurements, in every method. On 31 measured rates of molecules in water, ωB97M-V's barriers are 13 kJ/mol (17%) off on average, which is over a hundredfold in rate. It orders 49 of 53 clearly different pairs of molecules' rates rightly, but its differences are about as far off as the measured ones are large. Against 19 etch rates of Si, Ge and their compounds, each taken as one site's barrier, it's 27 kJ/mol (30%) off, and orders only 16 of 21 clear pairs rightly, so it doesn't predict selectivities. Its 22 activation energies are 30 kJ/mol (51%) too low on average. No molecule tested an oxidation, fluoride's attack on Si, or any bond of Si or Ge but Si–O, and nothing tested HfO₂, ZrO₂, a low-k film or any III–V compound but AlN. For Si–Si and Si–H bonds, ωB97M-V's barriers are 4 kJ/mol (5%) off on average against five etch rates of silicon, in baths with no oxidant. In our own tests, three new searches in place of the one, with an earlier and less thorough way of following them up, moved 102 barriers by 4 kJ/mol (6%) on average, 13 of them by over 10, and by at most 26. Converging and vibrating the structures again in a triple-zeta basis on every atom moved 21 smaller cases' barriers by 1.2 kJ/mol (1.4%) on average, and by at most 4. The forces leave out the grid's response. Adding it, on a finer grid, moved 34 structures' free energies by 0.3 kJ/mol on average (0.4% of a typical barrier), and by at most 3.", "separate_reactants": {"about": "The zero of every level is the cluster alone at 1 mol/L, and the etchant together with its waters at 13.8 mol/L, which is pure water's 55.3 shared among such clusters, each in the continuum.", "cluster": {"centre": "Si2", "centre's_charge": 0.93, "centre's_neighbours": [{"atoms": "Si2–H4", "group": "H, which leaves", "length_ang": 1.483, "bond_order": 0.92, "charge": -0.16}, {"atoms": "Si2–F1", "group": "F", "length_ang": 1.64, "bond_order": 0.6, "charge": -0.6, "hydrogen_bonds_accepted": 0, "angle_from_the_leaving_atom": 106}, {"atoms": "Si2–Si3", "group": "SiH₃", "length_ang": 2.348, "bond_order": 0.98, "charge": 0.37, "angle_from_the_leaving_atom": 113}, {"atoms": "Si2–H5", "group": "H", "length_ang": 1.483, "bond_order": 0.92, "charge": -0.16, "angle_from_the_leaving_atom": 110}], "highest_filled_eV": -10.294, "lowest_empty_eV": 0.876}, "etchant_with_its_waters": {"molecules": "4 H₂O", "highest_filled_eV": -11.552}}, "mechanism": "associative: the centre takes a new group, and the bond breaks afterwards", "lowest_path_found": [{"point": "the reactants' complex", "molecules": "Si₂H₅F + 4 H₂O", "free_energy_at_25_C_kJ_per_mol": {"ωB97M-V": 17.0, "PBE0-D3(BJ)": 18.5, "r²SCAN-D4": 17.7, "LC-ωPBE-D3(BJ)": 17.9, "CCSD(T)": 22.3, "ωB97M-V in C-PCM": 18.0}, "energy_without_thermal_terms_by_ωB97M-V_kJ_per_mol": -26.3, "centre": "Si2", "centre's_charge": 0.9, "centre's_neighbours": [{"atoms": "Si2–H4", "group": "H, which leaves", "length_ang": 1.478, "bond_order": 0.92, "charge": -0.17}, {"atoms": "Si2–F1", "group": "F", "length_ang": 1.666, "bond_order": 0.55, "charge": -0.62, "hydrogen_bonds_accepted": 0, "angle_from_the_leaving_atom": 102}, {"atoms": "Si2–Si3", "group": "SiH₃", "length_ang": 2.346, "bond_order": 0.98, "charge": 0.36, "angle_from_the_leaving_atom": 116}, {"atoms": "Si2–H9", "group": "H", "length_ang": 1.478, "bond_order": 0.92, "charge": -0.17, "angle_from_the_leaving_atom": 114}]}, {"point": "saddle 1", "what": "Between the two ends of its descents, Si2–O7 forms, H13 moves from O7 to O5 and H19 moves from O5 to O8.", "unstable_mode_per_cm": "297i", "that_mode_mostly_changes": ["O5–H19", "O8–H19"], "free_energy_at_25_C_kJ_per_mol": {"ωB97M-V": 65.4, "PBE0-D3(BJ)": 57.2, "r²SCAN-D4": 51.4, "LC-ωPBE-D3(BJ)": 60.3, "CCSD(T)": 81.4, "ωB97M-V in C-PCM": 74.3}, "energy_without_thermal_terms_by_ωB97M-V_kJ_per_mol": 19.3, "note": "By ωB97M-V, with the thermal terms, it lies under a neighbouring minimum, and so is no barrier from that side.", "centre": "Si2", "centre's_charge": 0.93, "centre's_neighbours": [{"atoms": "Si2–H4", "group": "H, which leaves", "length_ang": 1.49, "bond_order": 0.9, "charge": -0.2}, {"atoms": "Si2–F1", "group": "F", "length_ang": 1.771, "bond_order": 0.42, "charge": -0.69, "hydrogen_bonds_accepted": 0, "angle_from_the_leaving_atom": 91}, {"atoms": "Si2–Si3", "group": "SiH₃", "length_ang": 2.358, "bond_order": 0.95, "charge": 0.3, "angle_from_the_leaving_atom": 120}, {"atoms": "Si2–O7", "group": "OH", "length_ang": 1.894, "bond_order": 0.43, "charge": -0.85, "hydrogen_bonds_accepted": 2, "angle_from_the_leaving_atom": 90}, {"atoms": "Si2–H9", "group": "H", "length_ang": 1.488, "bond_order": 0.9, "charge": -0.2, "angle_from_the_leaving_atom": 120}], "other_changing_bonds": [{"atoms": "O5–H13", "length_ang": 1.025, "bond_order": 0.66}, {"atoms": "O5–H19", "length_ang": 1.299, "bond_order": 0.34}, {"atoms": "O7–H13", "length_ang": 1.559, "bond_order": 0.18}, {"atoms": "O8–H19", "length_ang": 1.135, "bond_order": 0.49}]}, {"point": "intermediate 1", "what": "an adduct", "molecules": "Si₂H₆OF⁻ + H₃O⁺ + 2 H₂O", "free_energy_at_25_C_kJ_per_mol": {"ωB97M-V": 66.2, "PBE0-D3(BJ)": 58.7, "r²SCAN-D4": 53.1, "LC-ωPBE-D3(BJ)": 61.7, "CCSD(T)": 81.8, "ωB97M-V in C-PCM": 75.3}, "energy_without_thermal_terms_by_ωB97M-V_kJ_per_mol": 18.9, "centre": "Si2", "centre's_charge": 0.93, "centre's_neighbours": [{"atoms": "Si2–H4", "group": "H, which leaves", "length_ang": 1.491, "bond_order": 0.9, "charge": -0.2}, {"atoms": "Si2–F1", "group": "F", "length_ang": 1.773, "bond_order": 0.42, "charge": -0.69, "hydrogen_bonds_accepted": 0, "angle_from_the_leaving_atom": 91}, {"atoms": "Si2–Si3", "group": "SiH₃", "length_ang": 2.358, "bond_order": 0.94, "charge": 0.3, "angle_from_the_leaving_atom": 120}, {"atoms": "Si2–O7", "group": "OH", "length_ang": 1.89, "bond_order": 0.44, "charge": -0.85, "hydrogen_bonds_accepted": 2, "angle_from_the_leaving_atom": 90}, {"atoms": "Si2–H9", "group": "H", "length_ang": 1.489, "bond_order": 0.9, "charge": -0.2, "angle_from_the_leaving_atom": 120}]}, {"point": "saddle 2", "what": "Between the two ends of its descents, Si2–H4 breaks and H15 moves from O8 to H4.", "unstable_mode_per_cm": "930i", "that_mode_mostly_changes": ["O8–H15", "H4–H15"], "free_energy_at_25_C_kJ_per_mol": {"ωB97M-V": 72.9, "PBE0-D3(BJ)": 60.6, "r²SCAN-D4": 49.7, "LC-ωPBE-D3(BJ)": 71.4, "CCSD(T)": 84.2, "ωB97M-V in C-PCM": 78.7}, "energy_without_thermal_terms_by_ωB97M-V_kJ_per_mol": 40.8, "centre": "Si2", "centre's_charge": 1.15, "centre's_neighbours": [{"atoms": "Si2–H4", "group": "H, which leaves", "length_ang": 1.767, "bond_order": 0.37, "charge": -0.28}, {"atoms": "Si2–F1", "group": "F", "length_ang": 1.708, "bond_order": 0.48, "charge": -0.65, "hydrogen_bonds_accepted": 0, "angle_from_the_leaving_atom": 179}, {"atoms": "Si2–Si3", "group": "SiH₃", "length_ang": 2.343, "bond_order": 0.93, "charge": 0.32, "angle_from_the_leaving_atom": 81}, {"atoms": "Si2–O7", "group": "OH", "length_ang": 1.691, "bond_order": 0.69, "charge": -0.88, "hydrogen_bonds_accepted": 1, "angle_from_the_leaving_atom": 86}, {"atoms": "Si2–H9", "group": "H", "length_ang": 1.484, "bond_order": 0.86, "charge": -0.2, "angle_from_the_leaving_atom": 83}], "other_changing_bonds": [{"atoms": "H4–H15", "length_ang": 1.014, "bond_order": 0.39}, {"atoms": "O8–H15", "length_ang": 1.218, "bond_order": 0.43}], "other_imaginary_modes_counted_as_real_per_cm": ["58i"]}, {"point": "the products' complex", "molecules": "Si₂H₅OF + H₂ + 3 H₂O", "free_energy_at_25_C_kJ_per_mol": {"ωB97M-V": -67.7, "PBE0-D3(BJ)": -63.3, "r²SCAN-D4": -73.2, "LC-ωPBE-D3(BJ)": -65.2, "CCSD(T)": -66.6, "ωB97M-V in C-PCM": -68.4}, "energy_without_thermal_terms_by_ωB97M-V_kJ_per_mol": -84.2, "centre": "Si2", "centre's_charge": 1.29, "centre's_neighbours": [{"atoms": "Si2–H4", "group": "H₂, which leaves", "length_ang": 3.629, "bond_order": 0, "charge": 0.01}, {"atoms": "Si2–F1", "group": "F", "length_ang": 1.637, "bond_order": 0.6, "charge": -0.6, "hydrogen_bonds_accepted": 0}, {"atoms": "Si2–Si3", "group": "SiH₃", "length_ang": 2.351, "bond_order": 0.94, "charge": 0.32}, {"atoms": "Si2–O8", "group": "OH", "length_ang": 1.636, "bond_order": 0.8, "charge": -0.9, "hydrogen_bonds_accepted": 1}, {"atoms": "Si2–H9", "group": "H", "length_ang": 1.478, "bond_order": 0.89, "charge": -0.18}]}], "barrier": {"at_25_C_kJ_per_mol": {"ωB97M-V": 72.9, "PBE0-D3(BJ)": 60.6, "r²SCAN-D4": 53.1, "LC-ωPBE-D3(BJ)": 71.4, "CCSD(T)": 84.2, "ωB97M-V in C-PCM": 78.7}, "range_over_the_methods_kJ_per_mol": 31.1, "that_range_as_percent_of_ωB97M-V's_barrier": 43, "by_ωB97M-V_it_runs": "from the separate reactants to saddle 2", "its_parts_by_ωB97M-V_kJ_per_mol": {"energy_in_a_vacuum": 57.8, "the_continuum": -17.0, "zero_point_energy": -7.8, "thermal_enthalpy": -0.1, "minus_T_times_entropy": 39.9}, "the_same_rise_by_the_structures'_B3LYP-D4_kJ_per_mol": 78.8}, "rates": [{"celsius": 25, "barrier_by_ωB97M-V_kJ_per_mol": 72.9, "log10_of_the_rate_per_second_in_pure_water": {"ωB97M-V": 0.0, "PBE0-D3(BJ)": 2.2, "r²SCAN-D4": 3.5, "LC-ωPBE-D3(BJ)": 0.3, "CCSD(T)": -2.0, "ωB97M-V in C-PCM": -1.0}}, {"celsius": 80, "barrier_by_ωB97M-V_kJ_per_mol": 80.9, "log10_of_the_rate_per_second_in_pure_water": {"ωB97M-V": 0.9, "PBE0-D3(BJ)": 2.7, "r²SCAN-D4": 3.7, "LC-ωPBE-D3(BJ)": 1.1, "CCSD(T)": -0.8, "ωB97M-V in C-PCM": 0.0}}, {"celsius": 160, "barrier_by_ωB97M-V_kJ_per_mol": 92.7, "log10_of_the_rate_per_second_in_pure_water": {"ωB97M-V": 1.8, "PBE0-D3(BJ)": 3.2, "r²SCAN-D4": 3.9, "LC-ωPBE-D3(BJ)": 2.0, "CCSD(T)": 0.3, "ωB97M-V in C-PCM": 1.1}}], "other_minima": [{"point": "intermediate 2", "what": "an adduct", "molecules": "Si₂H₇OF + 3 H₂O", "free_energy_at_25_C_kJ_per_mol": {"ωB97M-V": 14.0, "PBE0-D3(BJ)": 16.2, "r²SCAN-D4": 16.4, "LC-ωPBE-D3(BJ)": 14.8, "CCSD(T)": 21.1, "ωB97M-V in C-PCM": 17.0}, "energy_without_thermal_terms_by_ωB97M-V_kJ_per_mol": -28.7, "centre": "Si2", "centre's_charge": 0.9, "centre's_neighbours": [{"atoms": "Si2–H4", "group": "H, which leaves", "length_ang": 1.478, "bond_order": 0.92, "charge": -0.17}, {"atoms": "Si2–F1", "group": "F", "length_ang": 1.695, "bond_order": 0.5, "charge": -0.65, "hydrogen_bonds_accepted": 0, "angle_from_the_leaving_atom": 98}, {"atoms": "Si2–Si3", "group": "SiH₃", "length_ang": 2.348, "bond_order": 0.97, "charge": 0.34, "angle_from_the_leaving_atom": 118}, {"atoms": "Si2–O5", "group": "OH₂", "length_ang": 2.256, "bond_order": 0.23, "charge": -0.75, "hydrogen_bonds_accepted": 0, "angle_from_the_leaving_atom": 80}, {"atoms": "Si2–H9", "group": "H", "length_ang": 1.478, "bond_order": 0.92, "charge": -0.17, "angle_from_the_leaving_atom": 117}], "imaginary_modes_counted_as_real_per_cm": ["8i"]}], "net_reaction": {"about": "That bond's reaction with the neutral reagent, between separate molecules in the continuum with no explicit water, each at 1 mol/L but for water, which is pure. Against eight measured equilibria, ωB97M-V's net reactions are 28 kJ/mol (109%) too favourable for the four in which HF replaces a borate's OH, and 6 (47%) off on average for the rest.", "smiles": "F[SiH2][SiH3] + O >> O[SiH](F)[SiH3] + [H][H]", "free_energy_at_25_C_kJ_per_mol": {"ωB97M-V": -80.9, "PBE0-D3(BJ)": -73.8, "r²SCAN-D4": -86.4, "LC-ωPBE-D3(BJ)": -76.8, "CCSD(T)": -79.5, "ωB97M-V in C-PCM": -88.4}, "energy_without_thermal_terms_by_ωB97M-V_kJ_per_mol": -69.5}, "other_saddles_or_held_points": {"about": "These are the structures' own B3LYP-D4 energies, with no thermal terms, above the reactants' complex. None is on the paths above.", "list": [{"between": ["the reactants' complex", "intermediate 2"], "is_a_saddle": false, "energy_kJ_per_mol": 14.0, "changing_bonds_ang": ["Si–O 3.37"]}, {"between": ["the products' complex", "intermediate 2"], "is_a_saddle": true, "energy_kJ_per_mol": 77.0, "changing_bonds_ang": ["Si–H 1.71", "H–H 1.05", "O–H 1.54", "O–H 1.17", "O–H 1.03"]}]}, "starts_in_the_search": 9776, "series": ["Si(SiH₃)–H, with H or F on the centre, in which what changes is the number of F groups on the centre", "SiH(SiH₃)F–H with each etchant"], "structures_ang": {"the separate cluster": ["F 0.768 0.328 -2.106", "Si 0.997 -0.154 -0.556", "Si -1.007 0.138 0.632", "H 2.106 0.674 -0.023", "H 1.417 -1.574 -0.622", "H -2.090 -0.667 0.011", "H -0.794 -0.316 2.031", "H -1.397 1.571 0.634"], "the reactants' complex": ["F -0.149 -2.106 -3.026", "Si -0.512 -1.279 -1.626", "Si -0.518 -2.916 0.054", "H -1.823 -0.680 -1.953", "O -1.042 0.126 0.420", "O 1.880 2.577 0.523", "O -0.605 2.630 -0.669", "O 1.102 0.415 2.017", "H 0.587 -0.294 -1.558", "H -0.268 -4.269 -0.515", "H 0.545 -2.632 1.054", "H -1.829 -2.941 0.752", "H -0.873 1.742 -0.334", "H -1.853 -0.042 0.924", "H 1.485 1.189 1.532", "H 2.002 3.392 1.032", "H -0.570 2.535 -1.633", "H 1.017 2.692 0.052", "H -0.300 0.173 1.084", "H 1.725 -0.313 1.870"], "saddle 1": ["F 2.353 2.132 1.632", "Si 1.098 0.938 1.266", "Si -0.642 2.513 1.486", "H 1.509 0.118 2.440", "O -1.418 -0.099 -1.453", "O 0.907 -2.537 -0.356", "O -0.175 -0.380 0.788", "O -0.217 -1.900 -2.552", "H 1.704 0.688 -0.070", "H -1.759 1.975 2.318", "H -0.250 3.823 2.082", "H -1.241 2.817 0.151", "H -0.970 -0.144 -0.532", "H -1.205 0.774 -1.821", "H 1.873 -2.440 -0.351", "H 0.298 -2.258 -1.730", "H -0.774 -0.632 1.509", "H 0.551 -1.752 0.157", "H -0.815 -1.039 -2.118", "H -0.829 -2.598 -2.844"], "intermediate 1": ["F 2.397 2.248 1.479", "Si 1.163 1.007 1.193", "Si -0.612 2.535 1.464", "H 1.657 0.225 2.361", "O -1.537 -0.143 -1.396", "O 0.939 -2.474 -0.368", "O -0.088 -0.353 0.798", "O -0.335 -2.053 -2.457", "H 1.716 0.753 -0.166", "H -1.262 2.819 0.149", "H -1.687 1.971 2.334", "H -0.236 3.857 2.043", "H -1.027 -0.147 -0.525", "H -1.360 0.719 -1.805", "H 1.896 -2.344 -0.464", "H 0.263 -2.314 -1.609", "H -0.636 -0.614 1.554", "H 0.597 -1.678 0.154", "H -0.900 -1.226 -2.104", "H -0.949 -2.787 -2.636"], "saddle 2": ["F -0.747 1.175 -3.274", "Si 0.146 0.486 -1.991", "Si -1.247 -1.337 -1.516", "H 1.095 -0.235 -0.687", "O 0.358 2.278 1.653", "O -0.387 -1.876 2.566", "O 0.054 1.866 -1.018", "O 1.358 -0.151 1.528", "H 1.393 0.298 -2.773", "H -2.419 -1.515 -2.420", "H -0.435 -2.585 -1.568", "H -1.770 -1.210 -0.126", "H -1.127 -1.982 1.945", "H 1.012 2.978 1.802", "H 1.216 -0.206 0.319", "H 0.706 -0.807 1.919", "H -0.439 2.592 -1.432", "H -0.019 -2.769 2.666", "H 0.240 2.231 0.671", "H 1.010 0.771 1.735"], "the products' complex": ["F -0.763 1.026 3.297", "Si -0.832 0.123 1.933", "Si -2.403 1.153 0.520", "H -1.431 -2.797 -0.135", "O 2.072 -0.012 -2.326", "O 1.459 1.873 -0.459", "O 1.622 -1.951 -0.422", "O 0.663 0.070 1.270", "H -1.156 -1.242 2.396", "H -3.740 1.182 1.169", "H -1.968 2.546 0.238", "H -2.497 0.405 -0.759", "H 3.004 -0.030 -2.591", "H 1.961 -0.780 -1.713", "H 0.733 2.428 -0.783", "H 1.695 1.276 -1.216", "H 0.862 -2.505 -0.662", "H -1.504 -2.245 -0.654", "H 1.267 -1.330 0.253", "H 0.955 0.809 0.646"], "intermediate 2": ["F 0.672 -0.597 3.965", "Si 0.553 -0.861 2.295", "Si -0.303 1.215 1.606", "H 1.978 -1.147 2.027", "O 0.457 -1.386 0.103", "O -1.976 -1.248 -1.119", "O 1.719 0.352 -1.651", "O -0.871 0.737 -2.659", "H -0.367 -2.017 2.332", "H 0.602 1.851 0.611", "H -1.635 1.051 0.966", "H -0.457 2.156 2.749", "H 2.108 1.117 -1.197", "H 0.984 -0.814 -0.503", "H 0.059 0.681 -2.342", "H -2.625 -0.868 -0.507", "H 2.403 0.043 -2.265", "H -1.690 -0.493 -1.691", "H -0.453 -1.404 -0.293", "H -1.159 1.633 -2.428"]}, "run_times": ["search by a learned potential (OrbMol-v2) plus a model of solvation, 2 runs (12 to 20 atoms): 287 to 1,163 s each on 16 vCPUs (AMD EPYC).", "convergence of saddles, with the descents to their ends, by B3LYP-D4 in C-PCM water, in PySCF, 4 runs (20 atoms): 286 to 400 s each on 8 vCPUs (AMD EPYC, Intel Xeon).", "relaxation of the lowest candidates by B3LYP-D4 in C-PCM water, in PySCF, 4 runs (20 atoms): 205 to 240 s each on 8 vCPUs (AMD EPYC).", "vibrations by B3LYP-D4 in C-PCM water, in PySCF, 6 runs (20 atoms): 286 to 328 s each on 16 vCPUs (AMD EPYC, Intel Xeon).", "def2-TZVPD single points in PySCF, in four functionals in SMD water, and in ωB97M-V also in C-PCM and a vacuum, 12 runs (2 to 20 atoms): 5 to 364 s each on 4 vCPUs (AMD EPYC, Intel Xeon).", "search by a learned potential (OrbMol-v2) plus a model of solvation, 4 runs (2 to 9 atoms): 10 to 238 s each on 4 vCPUs (AMD EPYC).", "relaxation of the lowest candidates by B3LYP-D4 in C-PCM water, in PySCF, 5 runs (2 to 12 atoms): 12 to 133 s each on 4 vCPUs (AMD EPYC).", "vibrations by B3LYP-D4 in C-PCM water, in PySCF, 5 runs (2 to 12 atoms): 4 to 235 s each on 4 vCPUs (AMD EPYC, Intel Xeon)."]}